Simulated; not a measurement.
{"formula": "Rb2Ni(CO3)2", "space_group": "R-3m", "property": "magnetic ground state among collinear orders", "method": {"name": "r²SCAN+U (U = 2.4 eV on Ni)", "program": "dft", "known_error": "On oxides and halides with a U in our tests, it told rightly whether a magnet has a net moment or is an antiferromagnet in 158 of 184, missed measured ordered moments by 0.3 μB on average, and gave an order to 10 of 11 that really have none. Its competing phases and elements may have used any of our builds. Put on one zero, their energies agreed within 0.13 meV per atom in nine of ten, but about one magnetic run in fifty ended in another state."}, "notes": ["The moments are spins alone, and a site's is that within a sphere whose radius is about 0.4 of its atom's shortest bond.", "In our tests on oxides of divalent Mn or Ni, the gap in r²SCAN with a U was mostly too narrow, by up to 1.8 eV.", "The nearest spins form triangles, whose three spins can't all be opposed. So a non-collinear order, which this search leaves out, may be lower."], "caution": "Some of these results are doubtful; see the notes after them.", "values": {"magnetic_order": "antiferromagnetic", "kind_of_order_is_decided_in_this_method": true, "net_moment_μB_per_formula_unit": 0.0, "site_moments_μB": {"Ni": [1.76, -1.76]}, "list_of_orders": [{"order": "the ground state's order (spins opposed in 2/3 of the Ni–Ni pairs at 5.21 Å and 2/3 at 6.78 Å)", "energy_meV_per_magnetic_atom": -8.6}, {"order": "spins opposed in 2/3 of the Ni–Ni pairs at 5.21 Å and 1/3 at 6.78 Å", "energy_meV_per_magnetic_atom": -8.6}, {"order": "spins opposed in none of the Ni–Ni pairs at 5.21 Å and all at 6.78 Å", "energy_meV_per_magnetic_atom": 0.0}, {"order": "parallel spins", "energy_meV_per_magnetic_atom": 0}]}, "structure": {"cell": {"a": 5.205, "c": 18.241}, "sites": [["Rb", "6c", 0, 0, 0.209], ["Ni", "3a", 0, 0, 0], ["C", "6c", 0, 0, 0.3975], ["O", "18h", 0.1432, 0.8568, 0.6]], "relaxed_in": "r²SCAN+U (U = 2.4 eV on Ni)", "starting_structure": "a calculated one from the Alexandria database"}, "ground_state": {"method": "r²SCAN+U", "program": "dft", "energy_above_hull_meV_per_atom": 50}, "notes_on_the_results": {"notes": ["By their coarse meshes of k-points, the list's energies can be several meV off.", "Spins are opposed in 2/3 of the Ni–Ni pairs at 5.21 Å and in 2/3 at 6.78 Å. The spins form alternating (012) layers, 4.0 Å apart.", "This is the lowest state found from five collinear starts. The list's distances and energies, per Ni, are from rougher runs with fewer k-points, on the structure relaxed from parallel spins. With the full k-points, and relaxed only where that promised a gain, this state lies 8.6 meV per Ni below parallel spins. Relaxing this order promised next to no gain, so its structure is the one to which the parallel start relaxed. The list leaves out the state without moments, which lies at +2629."]}}